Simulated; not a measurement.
{"formula": "Ba2Bi2O2S3", "space_group": "C2/m", "property": "band gap's change with temperature", "method": {"name": "the non-adiabatic theory of Allen, Heine and Cardona, with r²SCAN's electrons and harmonic phonons from displaced atoms in a supercell", "program": "VASP 6.6.1, with our DFT code for the Born charges and the electronic permittivity; UPET 0.3.1 for the learned potentials; phonopy 4.13.0 to test the phonons; and our own scripts for the force constants, the longest polar waves and Fröhlich's estimate", "known_error": "In our tests on tetrahedral group IV, III–V and II–VI semiconductors, 12 slopes near 300 K were typically 12% off measurement, mostly too gentle, and 15 zero-point shifts 40% off (most against the values in Miglio et al., arXiv:2011.12765), mostly too large in size, but other crystals may err far more: in LiH the method missed nearly all of the gap's measured fall from 0 to 300 K."}, "notes": ["The phonons were calculated in one supercell, of 72 atoms and with one wave vector for its electrons, and interpolated to a mesh of 20×20×8, with a correction for longer polar waves.", "A broadening of the levels by 20 meV leaves the polar phonons' part of the slope unsure by about 20%, and usually too steep.", "With Bi, spin–orbit coupling can change an edge and its shift.", "Each shift, and each change of the cell, is from the static crystal, whose atoms are at rest. A band edge's shift is positive upward in energy. The edges' wave vectors are the ground state's, and a real or warm crystal may order its valleys otherwise. Excitons, spin–orbit coupling and the phonons' anharmonicity are left out.", "The vibrations are calculated without rVV10, in the cell that was relaxed with it.", "Fröhlich's binding, αħω, is what the field of the polar phonons alone would give a carrier at its band edge, and is only for comparison. Its mass is the square of the mean of √m over directions and over the edge's bands, a polar phonon's energy from the edge.", "A band edge's k is in the reciprocal vectors of the cell that is given.", "The remaining notes are on the crystal's structure and ground state.", "Without spin–orbit coupling, the gap in r²SCAN+rVV10 of a compound of Pb, Bi or Po can be far wider than the real one, as it is in PbTe and Bi₂Te₃.", "With spin–orbit coupling a gap in r²SCAN+rVV10 is usually too narrow, so it needn't be nearer the real one than the gap without."], "caution": "Some of these results are doubtful; see the notes after them.", "values": {"slope_at_300_K_meV_per_K": null, "zero_point_shift_meV": null, "shift_at_300_K_meV": null}, "structure": {"cell": {"a": 13.59, "b": 4.06, "c": 9.697, "beta": 124.8}, "sites": [["Ba", "4i", 0.0911, 0, 0.3905], ["Bi", "4i", 0.3139, 0, 0.8697], ["O", "4i", 0.3147, 0, 0.6573], ["S", "2a", 0, 0, 0], ["S", "4i", 0.3581, 0, 0.2723]], "relaxed_in": "r²SCAN+rVV10", "starting_structure": "a calculated one, made by putting other elements into a structure from the Materials Project or the Crystallography Open Database and relaxing it with the learned potential PET-OMat"}, "ground_state": {"method": "r²SCAN+rVV10", "program": "our DFT code", "energy_above_hull_meV_per_atom": 0, "band_gap_eV": 1.88, "band_gap_with_spin_orbit_eV": 1.48, "magnetic_order": "none"}, "notes_on_the_results": {"notes": ["No value is given.", "In r²SCAN a phonon branch is imaginary or nearly so between the wave vectors that were calculated.", "Either the crystal is close to a distortion or the interpolation fails, and harmonic averages can't be trusted.", "The run's numbers follow all the same, and may be far off.", "Relaxed again for the vibrations, in the same cell, the atoms move by up to 0.01 Å.", "At a fixed lattice, zero-point motion moves the valence edge (at the zone-boundary point k = (1, 0, 0)) by +72 meV and the conduction edge (at the zone-boundary point k = (1, 0, −0.5)) by −87, and so the gap by −159.", "At 300 K these are +101, −141 and −242 meV.", "For comparison, the long-range field of polar phonons alone would bind a hole by 72 meV (α = 2.4, with ⟨√m⟩² = 0.78 electron masses), and an electron by 73 meV (α = 2.4, with ⟨√m⟩² = 0.8 electron masses).", "That is Fröhlich's αħω, with ε∞ = 6.9, ε₀ = 58.1 and a mean polar phonon of 30 meV.", "The phonons' mean energy is 22 meV.", "The atoms' root mean square displacements along one axis at 0 and 300 K are, in pm: O 6.0 and 10.7; S 6.0 and 12.7; Ba 3.9 and 10.4; Bi 3.6 and 11.9.", "The crystal distorts, or has imaginary modes at rest or under a slight strain, in the learned potential PET-OMAD, which relaxes the structure in place of DFT.", "The thermal expansion is left out, since in the learned potential PET-MAD, which relaxes the structure in place of DFT, the crystal's phonons, averaged over its pulls and pushes, have an imaginary mode of 28i cm⁻¹.", "It may be unstable, or turn so under a slight strain, but a potential can also invent such a mode.", "Without the expansion there are no totals.", "At a fixed lattice, the gap changes by −0.446 meV/K near 300 K.", "None of these shifts is settled.", "Halving that mesh moves the shifts at 0 and 300 K by 23 and 2 meV, and the slope by 0.12 meV/K, so they are rough.", "Some phonons come out imaginary or next to zero from the interpolation, and the imaginary ones are left out.", "A second run, in a wider supercell, could outlast the 20 hours that a run is given here.", "In VASP's runs for the vibrations, the gap between the wave vectors of the ground state's edges is 1.90 eV before any shift."]}, "run_times": {"this_property": ["Our DFT code, r²SCAN single point (9 atoms, 81 k-points): 8 s on 4 vCPUs (AMD EPYC).", "Our DFT code, r²SCAN DFPT permittivity and Born charges with their ground state (9 atoms, 81 k-points, further k-points of its own for the field's response): 31 s on 16 vCPUs (AMD EPYC).", "The learned potential PET-OMAD, relaxation, and quasi-harmonic phonons in supercells (9-atom unit cell): 1.8 min on 4 vCPUs (AMD EPYC).", "The learned potential PET-MAD, relaxation, and quasi-harmonic phonons in supercells (9-atom unit cell): 91 s on 4 vCPUs (AMD EPYC).", "Our DFT code, r²SCAN+rVV10 single point with band energies, 3 runs (9 atoms, 48 k-points, bands at 15 k-points): 8 to 11 s each on 4 vCPUs (AMD EPYC), summing to 28 s."]}}